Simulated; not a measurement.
{"formula": "RuIr", "space_group": "Pmma", "property": "Mössbauer parameters", "of": {"nucleus": "99Ru"}, "method": {"name": "r²SCAN", "program": "dft", "known_error": "In our tests its isomer shifts missed 11 measured ones by 0.06 mm/s on average, of a range of 1.9."}, "notes": ["The parameters are for atoms at rest. Velocities are for the γ ray of 89.4 keV. The coupling is eQVzz, for the excited level's tabulated quadrupole moment Q of +231 mb (Stone, IAEA, INDC(NDS)-0833, 2021).", "The isomer shift is against Ru metal, from the density at the nucleus by a straight line that is fitted to the measured shifts of 11 sites. Four of those are complex ions, which we calculated in salts of our own choice. We haven't compared this nucleus's calculated couplings with measured ones.", "Spin–orbit coupling is left out, which can move the gradients at and beside Ir. In our tests it moved some heavy elements' by next to nothing, and Bi's in Bi₂Se₃ by over half."], "values": {"sites": {"Ru": {"isomer_shift_mm_per_s": -0.14, "quadrupole_coupling_mm_per_s": 0.02, "Vzz_1e21_V_per_m2": 0.3, "asymmetry": 0.71, "Vzz_axis": "along a"}}}, "structure": {"cell": {"a": 4.317, "b": 2.718, "c": 4.718}, "sites": [["Ru", "2e", 0.25, 0, 0.1654], ["Ir", "2f", 0.25, 0.5, 0.6676]], "relaxed_in": "r²SCAN", "starting_structure": "a calculated one from the Alexandria database"}, "ground_state": {"method": "r²SCAN", "program": "dft", "energy_above_hull_meV_per_atom": 0, "magnetic_order": "none"}, "notes_on_the_results": {"notes": ["By Löwdin's projections, Ru's d orbitals hold 7.21 electrons, and dxy + dx²−y² − (dxz + dyz)/2 − dz² is +0.06, with z along the axis of Vzz. These counts move charge from anions to cations, so they compare only between sites with like neighbours, and to about 0.03 electron. A positive imbalance makes Vzz more positive, but uneven p orbitals, which aren't counted, often outweigh it."]}, "run_times": {"this_property": ["r²SCAN single point with electric field gradients, 2 runs (4 atoms): 11 s (7,056 k-points) and 27 s (17,748 k-points) on 16 vCPUs (AMD EPYC).", "r²SCAN single point (4 atoms, 3,740 k-points): 26 s on 4 vCPUs (AMD EPYC).", "Together these used 12 vCPU-minutes."]}}